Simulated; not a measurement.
{"formula": "In2O3", "crystal": "In2O3", "space_group": "Ia-3", "property": "how much a point defect lowers the lattice thermal conductivity", "of": {"defect": "Ni on In's site", "site": "8a (0, 0, 0)", "charge": -1, "unpaired_electrons": 2, "guest's_distance_from_that_site_in_r²SCAN_Å": 0.0, "masses_amu": {"Ni": 58.7, "In": 114.8}, "1e20_per_cm3_as_percent_of_the_atoms": 0.13}, "series": ["Defects on In's site in In2O3, at a charge of −1, as scatterers of heat", "Ni on In's site in In2O3, at each charge, as a scatterer of heat", "Ni on In's site in different crystals, at a charge of −1, as a scatterer of heat"], "method": {"programs": "VASP 6.6.1 for the forces, phono3py 4.13 for three-phonon scattering and the Boltzmann equation, FourPhonon 1.3 for four-phonon scattering, and our own scripts for the sum over the three lowest branches, isotope scattering (by Tamura's formula), relaxations, force constants and T-matrix", "steps": ["The defect's spin and starting structure were taken from a separate search of ours in VASP, among several structures.", "It was relaxed in r²SCAN in supercells of 80 and 160 sites, and from r²SCAN's structure in HSE06 and in PBEsol in 80, each at that method's own lattice constants, in a uniform background charge, with its spin held. Its distances and stretching constants are given for the large supercell in r²SCAN, and for the small one in the other two. ", "In each of those, force constants were calculated for the guest and its first neighbours, and for any far-moved or spin-bearing atoms and their neighbours, by moves of ±0.02 Å, with symmetry used for equivalent atoms. In r²SCAN's small supercell that was done for the nearest 13 atoms, out to about the second neighbours, and every method takes the outer ones' part from there. HSE06 and PBEsol take the change from the small supercell to the large one from r²SCAN. Further out, to about 9 Å, the change in the force constants comes from the defect's strain and the pure crystal's third-order constants.", "Each phonon's rate of scattering is the T-matrix's, which holds to all orders for one defect in an endless crystal (after Mingo and others, 2010). It's averaged over the defect's orientations, multiplied by the concentration, and added to the phonon's other rates. A rate that is given for a frequency is a weighted mean over the phonons within about 12% of it, each scaled to it as the fourth power (or within about 20% and as the square, for the pure crystal's). So near a sharp resonance it can be far from the rate at that very frequency. Mass and bonds interfere, so their separate parts don't add up to the whole. A resonance here is a frequency at which one scattering channel's phase shift rises through an odd multiple of π/2, where that channel scatters as strongly as it can. It may be sharp or very broad, and is counted only if the shift goes on by at least 0.1π before it falls back. The shifts are found with the crystal's spectrum smoothed over about 0.2% of its highest frequency, so a resonance that needs a sharper feature of that spectrum, such as a flat band's edge, isn't counted. In 200 tests on coarser grids of frequencies and wavevectors, 96% gave the same result within 3%. In the others the lowest resonance moved by up to 60%, or was found on only one grid.", "The pure crystal was relaxed in each method, at 0 K and with no thermal expansion. HSE06's was relaxed in r²SCAN with the hybrid's change in the forces and stress added, as found in a supercell of 80 atoms.", "Its harmonic force constants come from moving each atom by ±0.02 Å, in r²SCAN in a supercell of 160 atoms. HSE06's and PBEsol's are those, plus the method's own difference from r²SCAN in 80 atoms. Each supercell has one k-point, away from Γ, and a cutoff of 420 eV. The dipoles' long-range part has VASP's Born charges in PBEsol, and the electronic permittivity in r²SCAN from our DFT code. It's multiplied by 1.06 in HSE06 and 0.88 in PBEsol, as fitted to their distant force constants.", "Its third- and fourth-order constants were fitted to the forces in small, randomly shaken supercells, in r²SCAN and in PBEsol. HSE06 has no fit of its own. It takes r²SCAN's, with the third order multiplied by 1.03, the ratio of the two methods' cubic forces in one shaken supercell.", "The conductivity is the lattice's alone, with three-phonon, four-phonon and natural isotope scattering, and is a mean over directions unless one is named. Relaxation times were summed over a mesh of 343 wavevectors, except in the three lowest branches, which our own script summed over 6,000 distinct ones that crowd towards Γ. There the three- and four-phonon rates are interpolated, with the three-phonon ones near Γ calculated on meshes two and four times as fine. For longer waves than were calculated, both are taken to fall as the square of the frequency. What the full solution of the Boltzmann equation adds to the relaxation times' result was taken from a mesh of 125 wavevectors, and the tunnelling between branches was added."], "known_error": "This method missed our pass mark against measurements at 300 K. For 11 impurities that give few free carriers, r²SCAN's added thermal resistivity is typically off by a factor of 1.6, either way, where the mark was 1.5. The worst three are off by 2.5 to 3, and the conductivity itself typically by 22%. Of 21 pairs of their samples that differ clearly, 15 are in the right order. A twelfth impurity gave no result. No oxide is in that check. It's much worse for dopants that give free carriers. For five in Si, 3C-SiC and GaN, the measured added resistivity is typically four times r²SCAN's, and can be far more, probably because the carriers' own scattering is left out. So these values aren't those of a crystal with that many free carriers. The change in the force constants is cut off beyond the nearest atoms, in every method alike. Against r²SCAN's own forces for a frozen sound wave, on ten dopants, that put the bonds' part of the scattering off by about 10% in the middle of the acoustic band, and by a typical factor of 1.5 (2.7 at worst) at the lowest frequencies tested, either way. Against published calculations of 12 defects, r²SCAN's added resistivity is within 40% for nine. For three shallow dopants it's about two to four times smaller than theirs, which we haven't explained."}, "results": {"r²SCAN": {"mean_conductivity_at_300_K_without_free_carriers_W_per_m_K": {"pure": 12.9, "1e17 per cm³": 12.9, "1e18 per cm³": 12.9, "1e19 per cm³": 12.8, "1e20 per cm³": 12.4, "1e21 per cm³": 10.0}, "defects_per_cm3_that_lower_it_by": {"a tenth": 3.1e+20, "half": "over 1e21"}, "with_1e20_defects_per_cm3": {"fall_at_300_K_percent": 3.9, "added_thermal_resistivity_at_300_K_m_K_per_kW": 3.2, "conductivity_at_300_K_with_part_of_the_scattering_W_per_m_K": {"the change of mass alone": 12.6, "the change of the bonds alone": 12.5}, "other_conductivities_W_per_m_K": {"at 200 K": {"pure": 22.4, "with_defects": 20.9}, "at 400 K": {"pure": 9.29, "with_defects": 9.04}, "at 600 K": {"pure": 6.12, "with_defects": 6.02}, "with boundaries that limit free paths to 20 nm, at 300 K": {"pure": 3.85, "with_defects": 3.69}, "with boundaries that limit free paths to 100 nm, at 300 K": {"pure": 6.41, "with_defects": 6.1}, "with boundaries that limit free paths to 1000 nm, at 300 K": {"pure": 10.1, "with_defects": 9.69}}, "below_which_half_of_the_heat_is_carried_by_relaxation_times_at_300_K": {"frequency_THz": {"pure": 1.6}, "free_path_nm": {"pure": 140}}, "mean_scattering_rates_of_phonons_at_300_K_per_ns": {"0.5 THz": {"by_the_defects": 0.0073, "by_their_mass_alone": 0.0037, "by_their_bonds_alone": 0.0037, "in_the_pure_crystal": 4.0}, "1 THz": {"by_the_defects": 0.11, "by_their_mass_alone": 0.057, "by_their_bonds_alone": 0.062, "in_the_pure_crystal": 14}, "1.5 THz": {"by_the_defects": 0.59, "by_their_mass_alone": 0.29, "by_their_bonds_alone": 0.35, "in_the_pure_crystal": 30}, "2 THz": {"by_the_defects": 2.0, "by_their_mass_alone": 0.98, "by_their_bonds_alone": 1.2, "in_the_pure_crystal": 52}, "3 THz": {"by_the_defects": 22, "by_their_mass_alone": 9.7, "by_their_bonds_alone": 13, "in_the_pure_crystal": 110}, "4 THz": {"by_the_defects": 34, "by_their_mass_alone": 22, "by_their_bonds_alone": 18, "in_the_pure_crystal": 190}}}, "lowest_resonance": {"frequency_THz": 4.1}, "the_guest's_neighbours": [{"to": "6 O", "distance_Å": 2.14, "stretching_constant_eV_per_Å2": 1.0}], "In's_neighbours_in_the_pure_crystal": [{"to": "6 O", "distance_Å": 2.19, "stretching_constant_eV_per_Å2": 4.3}], "principal_stiffnesses_against_moving_that_atom_alone_eV_per_Å2": {"Ni": [7.6, 10.3, 10.3], "In in the pure crystal": [10.5, 19.1, 19.1]}}, "HSE06": {"mean_conductivity_at_300_K_without_free_carriers_W_per_m_K": {"pure": 12.3, "1e17 per cm³": 12.3, "1e18 per cm³": 12.3, "1e19 per cm³": 12.2, "1e20 per cm³": 11.9, "1e21 per cm³": 9.85}, "defects_per_cm3_that_lower_it_by": {"a tenth": 3.7e+20, "half": "over 1e21"}, "with_1e20_defects_per_cm3": {"fall_at_300_K_percent": 3.3, "added_thermal_resistivity_at_300_K_m_K_per_kW": 2.8, "conductivity_at_300_K_with_part_of_the_scattering_W_per_m_K": {"the change of mass alone": 12.0, "the change of the bonds alone": 12.0}, "other_conductivities_W_per_m_K": {"at 200 K": {"pure": 21.1, "with_defects": 19.9}, "at 400 K": {"pure": 8.93, "with_defects": 8.72}, "at 600 K": {"pure": 5.99, "with_defects": 5.91}, "with boundaries that limit free paths to 20 nm, at 300 K": {"pure": 3.85, "with_defects": 3.71}, "with boundaries that limit free paths to 100 nm, at 300 K": {"pure": 6.29, "with_defects": 6.03}, "with boundaries that limit free paths to 1000 nm, at 300 K": {"pure": 9.77, "with_defects": 9.41}}, "below_which_half_of_the_heat_is_carried_by_relaxation_times_at_300_K": {"frequency_THz": {"pure": 1.6}, "free_path_nm": {"pure": 130}}, "mean_scattering_rates_of_phonons_at_300_K_per_ns": {"0.5 THz": {"by_the_defects": 0.0067, "by_their_mass_alone": 0.0035, "by_their_bonds_alone": 0.0034, "in_the_pure_crystal": 4.2}, "1 THz": {"by_the_defects": 0.1, "by_their_mass_alone": 0.053, "by_their_bonds_alone": 0.056, "in_the_pure_crystal": 14}, "1.5 THz": {"by_the_defects": 0.51, "by_their_mass_alone": 0.27, "by_their_bonds_alone": 0.31, "in_the_pure_crystal": 32}, "2 THz": {"by_the_defects": 1.7, "by_their_mass_alone": 0.9, "by_their_bonds_alone": 1.1, "in_the_pure_crystal": 55}, "3 THz": {"by_the_defects": 19, "by_their_mass_alone": 9.0, "by_their_bonds_alone": 11, "in_the_pure_crystal": 120}, "4 THz": {"by_the_defects": 32, "by_their_mass_alone": 22, "by_their_bonds_alone": 20, "in_the_pure_crystal": 210}}}, "lowest_resonance": {"frequency_THz": 4.8}, "the_guest's_neighbours": [{"to": "6 O", "distance_Å": 2.14, "stretching_constant_eV_per_Å2": 0.8}], "In's_neighbours_in_the_pure_crystal": [{"to": "6 O", "distance_Å": 2.18, "stretching_constant_eV_per_Å2": 4.2}], "principal_stiffnesses_against_moving_that_atom_alone_eV_per_Å2": {"Ni": [7.6, 10.0, 10.0], "In in the pure crystal": [10.6, 19.2, 19.2]}}, "PBEsol": {"mean_conductivity_at_300_K_without_free_carriers_W_per_m_K": {"pure": 12.2, "1e17 per cm³": 12.2, "1e18 per cm³": 12.2, "1e19 per cm³": 12.1, "1e20 per cm³": 11.7, "1e21 per cm³": 9.38}, "defects_per_cm3_that_lower_it_by": {"a tenth": 2.9e+20, "half": "over 1e21"}, "with_1e20_defects_per_cm3": {"fall_at_300_K_percent": 4.2, "added_thermal_resistivity_at_300_K_m_K_per_kW": 3.6, "conductivity_at_300_K_with_part_of_the_scattering_W_per_m_K": {"the change of mass alone": 11.9, "the change of the bonds alone": 11.9}, "other_conductivities_W_per_m_K": {"at 200 K": {"pure": 21.1, "with_defects": 19.6}, "at 400 K": {"pure": 8.81, "with_defects": 8.55}, "at 600 K": {"pure": 5.85, "with_defects": 5.75}, "with boundaries that limit free paths to 20 nm, at 300 K": {"pure": 3.67, "with_defects": 3.5}, "with boundaries that limit free paths to 100 nm, at 300 K": {"pure": 6.1, "with_defects": 5.78}, "with boundaries that limit free paths to 1000 nm, at 300 K": {"pure": 9.62, "with_defects": 9.16}}, "below_which_half_of_the_heat_is_carried_by_relaxation_times_at_300_K": {"frequency_THz": {"pure": 1.5}, "free_path_nm": {"pure": 130}}, "mean_scattering_rates_of_phonons_at_300_K_per_ns": {"0.5 THz": {"by_the_defects": 0.0095, "by_their_mass_alone": 0.004, "by_their_bonds_alone": 0.0056, "in_the_pure_crystal": 4.2}, "1 THz": {"by_the_defects": 0.14, "by_their_mass_alone": 0.062, "by_their_bonds_alone": 0.087, "in_the_pure_crystal": 14}, "1.5 THz": {"by_the_defects": 0.74, "by_their_mass_alone": 0.32, "by_their_bonds_alone": 0.46, "in_the_pure_crystal": 31}, "2 THz": {"by_the_defects": 2.5, "by_their_mass_alone": 1.1, "by_their_bonds_alone": 1.5, "in_the_pure_crystal": 56}, "3 THz": {"by_the_defects": 25, "by_their_mass_alone": 10, "by_their_bonds_alone": 17, "in_the_pure_crystal": 120}, "4 THz": {"by_the_defects": 40, "by_their_mass_alone": 23, "by_their_bonds_alone": 17, "in_the_pure_crystal": 190}}}, "lowest_resonance": {"frequency_THz": 4.6}, "the_guest's_neighbours": [{"to": "6 O", "distance_Å": 2.11, "stretching_constant_eV_per_Å2": 0.9}], "In's_neighbours_in_the_pure_crystal": [{"to": "6 O", "distance_Å": 2.19, "stretching_constant_eV_per_Å2": 4.2}], "principal_stiffnesses_against_moving_that_atom_alone_eV_per_Å2": {"Ni": [7.4, 10.1, 10.1], "In in the pure crystal": [9.8, 18.2, 18.2]}}}, "agreement": "At 300 K, 1e20 of these defects per cm³ lower the mean conductivity by 3.9% in r²SCAN, 3.3% in HSE06 and 4.2% in PBEsol. So the methods roughly agree on the added resistivity, whose largest value is 1.29 times the smallest. Beside that of the In that it replaces, the guest's mean stiffness is 42% lower in r²SCAN, 44% lower in HSE06 and 40% lower in PBEsol. In every method the changes of mass and of the bonds scatter about equally. The lowest resonance is at 4.1 THz in r²SCAN, 4.8 THz in HSE06 and 4.6 THz in PBEsol.", "structure": {"host": {"cell_in_Å": {"r²SCAN": {"a": 10.176}, "HSE06": {"a": 10.151}, "PBEsol": {"a": 10.17}}, "sites_in_r²SCAN": [["In", "8a", 0.0, 0.0, 0.0], ["In", "24d", 0.2838, 0.0, 0.25], ["O", "48e", 0.0954, 0.1402, 0.6321]], "starting_structure": "a measured one from the Crystallography Open Database"}, "the_guest's_place_in_r²SCAN_as_fractions_of_the_cell": [0.0, 0.0, 0.0], "nearby_atoms_in_r²SCAN_in_Å_from_the_guest_with_x_along_a_and_y_in_the_plane_of_a_and_b": [["Ni", 0.0, 0.0, 0.0], ["O", 0.93, -1.39, -1.33], ["O", -1.33, 0.93, -1.39], ["O", -1.39, -1.33, 0.94], ["O", -0.94, 1.39, 1.33], ["O", 1.33, -0.93, 1.39], ["O", 1.39, 1.33, -0.93], ["In", 2.16, 0.02, -2.5], ["In", -2.16, -0.02, 2.5], ["In", -2.5, 2.16, 0.02], ["In", 2.5, -2.16, -0.02], ["In", 0.02, -2.5, 2.16], ["In", -0.02, 2.5, -2.16]]}, "notes": {"on all the methods": ["These values are for this defect alone, spread at random, with no clusters or precipitates. The higher concentrations may be far more than the crystal can dissolve.", "A charged defect comes with free carriers or with other defects that balance its charge, and their own scattering is left out, as is any heat that carriers conduct. For a shallow dopant, the free carriers can scatter more than the dopant does.", "The charge's pull on the ions is included only within the supercell. In 16 tests in r²SCAN, carrying it on to 11 Å by Coulomb's law typically raised the added resistivity by about 10% (from −4 to +21%), so it's probably a little low here, unless other charges screen that pull. The rates at the lowest frequencies typically rose by half, and at most nearly threefold, while some others fell. In 56 more tests it moved the lowest resonance by over 10% in about a tenth, and at most by a factor of two.", "Scattering by the defect's spin, or by its hopping between equivalent distortions, is left out.", "Spin–orbit coupling is left out.", "In r²SCAN, the added resistivity at 1e20 per cm³ changes by 2.9% without the finest mesh of wavevectors, by relaxation times, and by 14% if the second neighbours' own force constants come from the strain alone.", "The pure crystal's own force constants and scattering rates were calculated once beforehand, in 3,267 core-hours, which the runs below leave out.", "VASP prints its BRMIX warning once in a charged cell's first, rough run, since that starts from neutral atoms' density. That one is harmless."]}, "run_times": ["r²SCAN relaxation in VASP, 2 runs (80 to 160 atoms): 1,480 to 11,163 s each on 32 vCPUs (AMD EPYC).", "r²SCAN force constants in VASP, 4 runs (80 to 160 atoms): 1,417 to 10,049 s each on 32 vCPUs (AMD EPYC).", "the change in the force constants, and the supercell's stability, 4 runs: 2 to 3 s each on 4 vCPUs (AMD EPYC).", "the T-matrix, and the Boltzmann equation in phono3py, 3 runs: 318 to 433 s each on 16 vCPUs (AMD EPYC, Intel Xeon).", "the scattering's phase shifts, for any resonances, 3 runs: 72 to 99 s each on 16 vCPUs (AMD EPYC).", "HSE06 relaxation in VASP (80 atoms): 2,187 s on 32 vCPUs (AMD EPYC).", "HSE06 single point, with the orbitals' phases, in VASP (80 atoms): 798 s on 32 vCPUs (Intel Xeon).", "HSE06 force constants in VASP, 2 runs (80 atoms): 3,506 to 4,938 s each on 32 vCPUs (AMD EPYC).", "PBEsol relaxation in VASP (80 atoms): 608 s on 16 vCPUs (AMD EPYC).", "PBEsol force constants in VASP (80 atoms): 2,313 s on 16 vCPUs (AMD EPYC)."]}